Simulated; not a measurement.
{"formula": "RbAsP2O8", "space_group": "P-3", "property": "effective masses", "method": {"name": "r²SCAN without spin–orbit coupling or phonons, as the bare bands' conductivity masses, averaged over each edge's carriers at 300 K", "program": "The DFT code and BoltzTraP2 26.3.1", "known_error": "We have no test on bands as narrow as its holes', whose masses depend strongly on the functional, and whose real carriers often hop as small polarons, while in our tests the electrons' masses of 12 semiconductors were 8% off HSE06's."}, "notes": ["A carrier's mass is the harmonic mean over directions.", "The distance to the next band is the least at one k-point, among the states within 0.1 eV of the edge.", "A density-of-states mass gives the effective density of states at 300 K, and can lie under the conductivity mass where a band isn't parabolic.", "The remaining notes are on the crystal's structure and ground state.", "The gap in r²SCAN is typically 20 to 30% too narrow, by our tests."], "values": {"electron_mass_mₑ": 1.4, "electron_masses_by_direction_mₑ": {"in the ab plane": 1.3, "along c": 1.9}, "electron_density_of_states_mass_mₑ": 1.3, "effective_density_of_conduction_states_at_300_K_per_cm3": 3.7e+19, "conduction_bottom_at": "Γ", "distance_to_the_next_conduction_band_eV": 3.13, "hole_mass_mₑ": 3.5, "hole_masses_by_direction_mₑ": {"in the ab plane": 4.4, "along c": 2.4}, "hole_density_of_states_mass_mₑ": 5.4, "effective_density_of_valence_states_at_300_K_per_cm3": 3.1e+20, "valence_top_at": "A", "distance_to_the_next_valence_band_eV": 0.0}, "structure": {"cell": {"a": 4.644, "c": 8.786}, "sites": [["Rb", "1a", 0, 0, 0], ["As", "1b", 0, 0, 0.5], ["P", "2d", "1/3", "2/3", 0.3134], ["O", "2d", "1/3", "2/3", 0.1452], ["O", "6g", 0.0425, 0.3338, 0.3776]], "relaxed_in": "r²SCAN", "starting_structure": "a calculated one from the Open Quantum Materials Database"}, "ground_state": {"method": "r²SCAN", "program": "dft", "energy_above_hull_meV_per_atom": 0, "magnetic_order": "none"}, "notes_on_the_results": {"notes": ["Two bands meet at the valence top, to within 5 meV."]}, "run_times": {"this_property": ["r²SCAN single point with band energies, 2 runs (12 atoms, 75 k-points): 5 s (bands at 9 k-points) and 9 s (bands at 68 k-points) on 4 vCPUs (AMD EPYC).", "r²SCAN single point with band energies, 3 runs (12 atoms, 75 k-points): from 5 s (bands at 161 k-points) to 12 s (bands at 320 k-points) on 16 vCPUs, summing to 24 s.", "BoltzTraP2, band interpolation and Boltzmann transport (12 atoms, 5 bands, 202 irreducible k-points): 7 s on 4 vCPUs (Intel Xeon).", "Together these used 7.8 vCPU-minutes."]}}